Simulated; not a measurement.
{"formula": "TlCaIO6", "space_group": "P-31c", "property": "effective masses", "method": {"name": "r²SCAN without spin–orbit coupling or phonons, as the bare bands' conductivity masses, averaged over each edge's carriers at 300 K", "program": "The DFT code and BoltzTraP2 26.3.1", "known_error": "We have no test on bands as narrow as its holes', whose masses depend strongly on the functional, and whose real carriers often hop as small polarons, while in our tests the electrons' masses of 12 semiconductors were 8% off HSE06's."}, "notes": ["A carrier's mass is the harmonic mean over directions.", "The distance to the next band is the least at one k-point, among the states within 0.1 eV of the edge.", "Coordinates of k are in the reciprocal axes of the conventional cell.", "The remaining notes are on the crystal's structure and ground state.", "The gap in r²SCAN is typically 20 to 30% too narrow, by our tests."], "structure": {"cell": {"a": 5.497, "c": 9.611}, "sites": [["Tl", "2c", "1/3", "2/3", 0.25], ["Ca", "2b", 0, 0, 0], ["I", "2d", "2/3", "1/3", 0.25], ["O", "12i", 0.0502, 0.3866, 0.6374]], "relaxed_in": "r²SCAN", "starting_structure": "a calculated one from the Alexandria database"}, "values": {"electron_mass_mₑ": 0.43, "electron_masses_by_direction_mₑ": {"in the ab plane": 0.39, "along c": 0.54}, "electron_density_of_states_mass_mₑ": 0.42, "effective_density_of_conduction_states_at_300_K_per_cm3": 6.9e+18, "conduction_bottom_at": "Γ", "distance_to_the_next_conduction_band_eV": 0.92, "hole_mass_mₑ": 9.3, "hole_masses_by_direction_mₑ": {"in the ab plane": 11, "along c": 7.1}, "hole_density_of_states_mass_mₑ": 12, "effective_density_of_valence_states_at_300_K_per_cm3": 1.1e+21, "valence_top_at": "near k = (0.66, −0.32, 0.44)", "distance_to_the_next_valence_band_eV": 0.0}, "ground_state": {"method": "r²SCAN", "program": "dft", "energy_above_hull_meV_per_atom": 8, "magnetic_order": "none"}, "run_times": {"this_property": ["r²SCAN single point with band energies, 3 runs (18 atoms, 48 k-points): from 11 s (bands at 1 k-point) to 33 s (bands at 40 k-points) on 4 vCPUs (Intel Xeon), summing to 66 s.", "r²SCAN single point with band energies, 3 runs (18 atoms, 48 k-points): from 19 s (bands at 171 k-points) to 40 s (bands at 320 k-points) on 16 vCPUs (Intel Xeon), summing to 80 s.", "BoltzTraP2, band interpolation and Boltzmann transport (18 atoms, 7 bands, 200 irreducible k-points): 6 s on 4 vCPUs (Intel Xeon).", "Together these used 26 vCPU-minutes."]}}